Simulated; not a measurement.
{"formula": "NiMnCl4", "space_group": "P2/m", "property": "magnetic ground state among collinear orders", "method": {"name": "r²SCAN+U+rVV10 (U = 2.4 eV on Ni and 1.7 eV on Mn)", "program": "dft", "known_error": "On oxides and halides with a U in our tests, it told rightly whether a magnet has a net moment or is an antiferromagnet in 158 of 184, missed measured ordered moments by 0.3 μB on average, and gave an order to 10 of 11 that really have none. Its competing phases and elements may have used any of our builds. Put on one zero, their energies agreed within 0.13 meV per atom in nine of ten, but about one magnetic run in fifty ended in another state."}, "notes": ["The moments are spins alone, and a site's is that within a sphere whose radius is about 0.4 of its atom's shortest bond.", "A label such as Cl1 counts that element's sites, in the structure's order.", "In our tests on five chlorides and bromides, the gap in r²SCAN with a U was up to 1.5 eV too narrow."], "caution": "Some of these results are doubtful; see the notes after them.", "values": {"magnetic_order": "antiferromagnetic", "kind_of_order_is_decided_in_this_method": true, "net_moment_μB_per_formula_unit": 0.0, "site_moments_μB": {"Ni": [1.68, -1.68], "Mn": [4.48, -4.48], "Cl1": [0.1, -0.1], "Cl2": [0.11, -0.11]}, "list_of_orders": [{"order": "the ground state's order (spins opposed in none of the Ni–Ni pairs at 3.57 Å, none of the Mn–Ni pairs at 3.58 Å and all of the Ni–Ni pairs at 5.78 Å)", "energy_meV_per_magnetic_atom": -1.0}, {"order": "spins opposed in none of the Ni–Ni pairs at 3.57 Å, half of the Mn–Ni pairs at 3.58 Å and none of the Ni–Ni pairs at 5.78 Å", "energy_meV_per_magnetic_atom": -0.6}, {"order": "spins opposed in none of the Ni–Ni pairs at 3.57 Å, half of the Mn–Ni pairs at 3.58 Å and all of the Ni–Ni pairs at 5.78 Å", "energy_meV_per_magnetic_atom": -0.4}, {"order": "parallel spins", "energy_meV_per_magnetic_atom": 0}, {"order": "Mn opposed to Ni (spins opposed in none of the Ni–Ni pairs at 3.57 Å, all of the Mn–Ni pairs at 3.58 Å and none of the Ni–Ni pairs at 5.78 Å)", "energy_meV_per_magnetic_atom": 1.7}, {"order": "spins opposed in all of the Ni–Ni pairs at 3.57 Å, half of the Mn–Ni pairs at 3.58 Å and all of the Ni–Ni pairs at 5.78 Å", "energy_meV_per_magnetic_atom": 2.1}]}, "structure": {"cell": {"a": 6.209, "b": 3.567, "c": 5.784, "beta": 89.78}, "sites": [["Ni", "1a", 0, 0, 0], ["Mn", "1e", 0.5, 0.5, 0], ["Cl", "2m", 0.3208, 0, 0.7599], ["Cl", "2n", 0.1539, 0.5, 0.2317]], "relaxed_in": "r²SCAN+U+rVV10 (U = 2.4 eV on Ni and 1.7 eV on Mn)", "starting_structure": "a calculated one from the Alexandria database"}, "ground_state": {"method": "r²SCAN+U+rVV10", "program": "dft", "energy_above_hull_meV_per_atom": 12}, "notes_on_the_results": {"notes": ["By their coarse meshes of k-points, the list's energies can be several meV off.", "Spins are parallel out to 3.58 Å, and opposed in all of the Mn–Mn pairs at 5.78 Å and in all of the Ni–Ni pairs at 5.78 Å. The spins form alternating (001) layers, 5.8 Å apart.", "This is the lowest state found from 15 collinear starts. The list's distances and energies, per Ni or Mn atom, are from rougher runs with fewer k-points, on the structure relaxed from parallel spins. With the full k-points, and relaxed only where that promised a gain, this state lies 1.0 meV per Ni or Mn atom below parallel spins. Relaxing this order promised next to no gain, so its structure is the one to which the parallel start relaxed. The list leaves out further states, from +2.1 up."]}}